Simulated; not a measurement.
{"formula": "LaCo6Si4", "space_group": "P-6m2", "property": "surface energy and work function", "of": {"face": "(2 0 -2 1)", "terminations": ["Si, with Co2Si2 at 0.53 Å beneath it as cut", "CoSi, with Co at 0.44 Å beneath it as cut"]}, "method": {"name": "r²SCAN on a slab", "program": "dft", "known_error": "In our r²SCAN tests on four faces of Fe and Ni, work functions were 0.25 to 1.0 eV too low, and Fe's mean surface energy matched measurement; other magnets' are untested."}, "notes": ["The slab was started in the crystal's magnetic order, and no other was tried at the face.", "The surface stress is rough: in our test on one face of a metal, it went from 0.8 to 1.9 N/m with the mesh and the thickness.", "The moments are sizes, for each element's outermost atoms, however deep those lie. Each is within a sphere whose radius is about 0.4 of its atom's shortest bond, so a change in that bond at the face changes the value by that alone.", "The cut breaks 19.5 Co–Si (2.31 to 2.37 Å), 16.2 Co–Co (2.48 to 2.73 Å), 11.4 La–Co (3.01 to 3.34 Å), 4.9 La–Si (2.97 Å), 3.2 Si–Si (2.57 Å) and 1.6 La–La (3.66 Å) bonds per nm², for the two new faces together.", "The slab's two sides differ, so its energy and stress are their means, and any pair of numbers is in the order of the terminations.", "The slab is bare and stoichiometric. A learned potential (PET-OMat) chose its cut and starting positions, from which r²SCAN relaxed it, with its middle held. A reconstruction may have been missed, and no other thickness was tried.", "The remaining notes are on the crystal's structure and ground state.", "r²SCAN puts the magnetic metals Cr, Fe and Co too low in energy beside many of their compounds, so one that has been made can seem unstable, most of all where that element is among its competing phases.", "r²SCAN can give a metal moments that are too large, or that the real one lacks, and can choose the wrong order."], "values": {"mean_surface_energy_J_per_m2": 1.87, "work_function_eV": [4.17, 4.01], "mean_tensile_surface_stress_averaged_over_directions_N_per_m": 1.5, "outer_atoms_move_out_from_slab_middle_A": [{"Si": -0.03}, {"Co": -0.09, "Si": -0.13}], "moment_within_spheres_of_topmost_atoms_μB": [{"Co": {"least": 0.63, "greatest": 1.09}}, {"Co": 1.34}], "their_moment_within_spheres_in_the_crystal_μB": [{"Co": 0.0}, {"Co": 0.79}]}, "structure": {"cell": {"a": 6.623, "c": 3.657}, "sites": [["La", "1a", 0, 0, 0], ["Co", "3j", 0.5347, 0.4653, 0], ["Co", "3k", 0.2081, 0.7919, 0.5], ["Si", "1c", "1/3", "2/3", 0], ["Si", "3k", 0.796, 0.204, 0.5]], "relaxed_in": "r²SCAN", "starting_structure": "a calculated one from the Alexandria database", "slab": {"atoms": 110, "thickness_A": 11.3, "surface_cell": {"a": 9.87, "b": 13.24, "gamma": 70.4}}}, "ground_state": {"method": "r²SCAN", "program": "dft", "energy_above_hull_meV_per_atom": 44, "magnetic_order": "antiferromagnetic"}, "run_times": {"this_property": ["The learned potential PET-OMat, first guess at the structure, which DFT may not use (22 atoms): 7 s on 4 vCPUs (AMD EPYC).", "The learned potential PET-OMat, screening and relaxations of candidate slabs, 4 runs: from 32 s (at most 96 atoms, 1 face) to 2.4 min (at most 96 atoms, 7 faces) on 16 vCPUs, summing to 6.4 min.", "r²SCAN relaxation in a fixed cell, 4 runs (spin-polarised, cell with vacuum): from 6.1 min (44 atoms, 25 k-points, 7 steps) to 42 min (110 atoms, 12 k-points, 9 steps) on 16 vCPUs (Intel Xeon), summing to 75 min.", "r²SCAN single point (110 atoms, 30 k-points, spin-polarised, cell with vacuum): 16 min on 32 vCPUs (Intel Xeon).", "r²SCAN single point, 6 runs (spin-polarised): from 3.3 min (22 atoms, 768 k-points) to 15 min (22 atoms, 870 k-points) on 16 vCPUs (Intel Xeon), summing to 49 min.", "Together these used 43 vCPU-hours.", "These runs were for 4 cuts of its faces together."]}}